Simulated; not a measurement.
{"formula": "UGeO4", "space_group": "I4_1/a", "property": "band gap", "method": {"name": "HSE06, without phonons or spin–orbit coupling", "program": "dft", "known_error": "We have no test on such magnets, and in our tests on four magnetic dioxides of actinides HSE06 missed the measured gap by 0.3 eV on average."}, "notes": ["Whether the gap is direct is judged in the zone of the magnetic cell, which is twice as large as the crystal's primitive cell and folds its bands.", "Spin–orbit coupling, which is left out, splits a partly filled f shell, and may change this gap markedly.", "The remaining notes are on the crystal's structure and ground state.", "The ground state's moments on uranium are the spins alone, without the orbital moments that spin–orbit coupling brings. The real moments on uranium, and their order, may be quite different, or they may vanish.", "r²SCAN+U can choose the wrong magnetic order, or give one to a crystal that really has none."], "caution": "The crystal's structure or ground state is in some doubt; see the notes after the results.", "structure": {"origin_choice": 2, "cell": {"a": 5.095, "c": 11.318}, "sites": [["U", "4a", 0, 0.25, 0.125], ["Ge", "4b", 0, 0.25, 0.625], ["O", "16f", 0.157, 0.0057, 0.2962]], "relaxed_in": "r²SCAN+U (U = 1 eV on uranium)", "starting_structure": "a calculated one from the Materials Project"}, "values": {"band_gap_eV": 3.07, "gap_type": "direct", "least_direct_gap_eV": 3.07, "band_gap_with_spin_orbit_eV": null, "sizes_of_the_largest_moments_within_atomic_spheres_μB": {"U": 1.71}}, "ground_state": {"method": "r²SCAN+U", "program": "dft", "energy_above_hull_meV_per_atom": 9, "band_gap_eV": 1.61, "band_gap_with_spin_orbit_eV": 1.44, "magnetic_order": "antiferromagnetic"}, "notes_on_the_results": {"notes": ["HSE06 with spin–orbit coupling isn't set up here for magnets. The change that the coupling makes in r²SCAN+U would leave a gap of 2.89 eV, but what it does to this partly filled shell there needn't hold in HSE06.", "The remaining notes are on the crystal's structure and ground state.", "An order of the f orbitals strains the crystal by up to 0.5% and shifts atoms by up to 0.04 Å, which is averaged out in the structure that is given."]}, "run_times": {"this_property": ["HSE06 single point with band energies, 2 runs (24 atoms, 24 k-points, bands at 5 k-points, spin-polarised): 12 to 15 min each on 16 vCPUs (AMD EPYC).", "PBEsol+U single point, 2 runs (24 atoms, 12 k-points, spin-polarised): 43 to 67 s each on 4 vCPUs (AMD EPYC).", "PBEsol+U search for the lowest filling of the orbitals (24 atoms, 12 k-points, spin-polarised, light settings): 2.9 min on 4 vCPUs (AMD EPYC).", "Together these used 7.6 vCPU-hours."]}}